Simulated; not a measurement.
{"material": "amorphous Ho₀.₈Mg₀.₂O₁.₄ on InGaP₂", "family": "amorphous insulators on silicon, germanium and other cubic channels", "design": {"channel": "InGaP2", "host": "Ho", "guest": "Mg", "share": 0.2, "nitrogen": 0}, "what": "one periodic stack of amorphous Ho₀.₈Mg₀.₂O₁.₄ and InGaP₂(001), with two interfaces", "formula": "Ga24Ho44In24Mg11O89P40", "method": "A stack is periodic, with two abrupt interfaces on InGaP₂(001), and has no native oxide, interlayer, hydrogen or fixed charge. Both of the channel's faces end in Ga and In. The insulator has just enough extra anions to take the electrons of the faces' cut bonds. The channel is an unstrained, ordered cell of eight atoms, and not a random alloy. The insulator was melted and quenched between the faces by the learned potential PET-MAD, with every mass set to 25 u, under restraints that keep the channel whole, its back bonds free of anions, the anions apart and the film unpolarised. Then r²SCAN relaxed it for up to about eight steps at one k-point, with the channel's inner planes held, and lined up the two sides by the potentials at their atoms. The insulator's edges are medians over 6 cells of the glass alone, which PET-MAD quenched and r²SCAN relaxed. They are from PBE0 with 1/ε∞ of exact exchange, in one snapshot of PET-MAD's zero-point and 300 K vibrations. The channel's edges are HSE06's at r²SCAN's lattice, with the valence edge raised as spin–orbit coupling raises r²SCAN's. The code is our DFT code, but for the channel's lattice and spin–orbit shift and the glass's ε∞, which are VASP's.", "check_against_measurements": {"summary": "This method failed its check, against internal photoemission from one group on 12 channels and photoemission from seven groups on silicon. Between channels, a change in the insulator's conduction edge over the channel's valence edge was 0.68 eV off (root mean square), where 0.5 was allowed and predicting no change gives 0.70. A change of insulator was 0.69 eV off for electrons, against 0.64, and 0.87 for holes, against 0.92. Without silica, both were about twice as far off as predicting no change. Against internal photoemission, the conduction edges of insulators other than silica lay 0.5 eV too low on silicon, on average, and 0.5 eV too high on germanium. Barriers for holes were 0.7 eV too high on average, and Al₂O₃'s and HfO₂'s on silicon 0.9 to 2.3 eV too high. Nine of the alloy channels weren't compared, SiGe among them. The channel's gap, which the barrier for electrons subtracts, is unchecked, as are the density, the permittivity and the bonds.", "properties": {}}, "known_limit": "Where our DFT code holds a lanthanide's 4f shell in the core, it uses pslibrary's PAW files with an added f projector. That projector was set by agreement with VASP, so a repeat in VASP isn't wholly independent.", "caveats": ["The potential feels no long-range field, and it sets where the ions near the interface end up, and so the interface's dipole. Melting eight pairs again in r²SCAN moved their mean barriers by up to 0.7 eV, and the standard errors leave that out.", "A stack has a gap if r²SCAN gives it over 0.3 eV at its one k-point. The others are averaged in, and the mean is unsound if they are the majority.", "The learned potential treated Ho as Y. DFT has Ho with its 4f shell in the core, so the edges leave out any 4f levels.", "By our own rule, a cell is partly crystallised if its cations' strongest Bragg peak is over half a perfect crystal's. Glassy ones have 0.15 to 0.4 of it, and some lie between.", "The hybrid's gaps of these glasses can miss those of real films by about 2 eV either way. Silica's is 9.9 eV against a measured 8.9 (Afanas'ev and Stesmans, 2000)."], "this_stack": {"electron_barrier_ev": 1.757, "hole_barrier_ev": 2.04, "r2scan_gap_at_one_k_point_ev": 1.963}, "mean_of_all_stacks": {"electron_barrier_ev": 1.529, "hole_barrier_ev": 2.268, "percent_with_a_gap": 100.0}, "partly_crystallised": false, "strongest_bragg_peak_of_the_cations": 0.343, "mean_atom_of_the_channel_faces": {"bonds_to_insulator_anions": 2.125, "bonds_to_insulator_cations": 0.125, "bonds_along_the_face": 0.0, "share_with_under_four_bonds": 0.0}, "largest_force_left_ev_angstrom": 0.095, "quench_ps": 13.8, "structure_from_learned_potential": {"lattice_angstrom": [[11.355, 0.0, 0.0], [0.0, 11.355, 0.0], [0.0, 0.0, 32.621]], "sites_fractional": [["Ga", 0.9833, 0.9886, 0.4354], ["In", 0.2538, 0.2663, 0.4339], ["Ga", 0.0018, 0.5111, 0.4337], ["In", 0.2467, 0.7129, 0.4511], ["Ga", 0.4624, 0.9581, 0.4512], ["In", 0.7958, 0.2911, 0.4214], ["Ga", 0.4996, 0.4816, 0.4359], ["In", 0.7449, 0.7522, 0.4317], ["P", 0.1142, 0.3812, 0.3897], ["P", 0.3836, 0.1136, 0.4005], ["P", 0.1214, 0.8627, 0.4002], ["P", 0.389, 0.6257, 0.3966], ["P", 0.618, 0.3777, 0.3889], ["P", 0.8958, 0.1227, 0.3874], ["P", 0.5968, 0.876, 0.3964], ["P", 0.8838, 0.6293, 0.3901], ["Ga", 0.0063, 0.2536, 0.3457], ["In", 0.2476, 0.9958, 0.3524], ["Ga", 0.0045, 0.7552, 0.3496], ["In", 0.2565, 0.5054, 0.3488], ["Ga", 0.4976, 0.2428, 0.3504], ["In", 0.7437, 0.9973, 0.3494], ["Ga", 0.4955, 0.7491, 0.3495], ["In", 0.7514, 0.5046, 0.3459], ["P", 0.1144, 0.125, 0.3046], ["P", 0.3856, 0.375, 0.3046], ["P", 0.1144, 0.625, 0.3046], ["P", 0.3856, 0.875, 0.3046], ["P", 0.6144, 0.125, 0.3046], ["P", 0.8856, 0.375, 0.3046], ["P", 0.6144, 0.625, 0.3046], ["P", 0.8856, 0.875, 0.3046], ["Ga", 0.0, 0.0, 0.2611], ["In", 0.25, 0.25, 0.2611], ["Ga", 0.0, 0.5, 0.2611], ["In", 0.25, 0.75, 0.2611], ["Ga", 0.5, 0.0, 0.2611], ["In", 0.75, 0.25, 0.2611], ["Ga", 0.5, 0.5, 0.2611], ["In", 0.75, 0.75, 0.2611], ["P", 0.1144, 0.375, 0.2175], ["P", 0.3856, 0.125, 0.2175], ["P", 0.1144, 0.875, 0.2175], ["P", 0.3856, 0.625, 0.2175], ["P", 0.6144, 0.375, 0.2175], ["P", 0.8856, 0.125, 0.2175], ["P", 0.6144, 0.875, 0.2175], ["P", 0.8856, 0.625, 0.2175], ["Ga", 0.0, 0.25, 0.174], ["In", 0.25, 0.0, 0.174], ["Ga", 0.0, 0.75, 0.174], ["In", 0.25, 0.5, 0.174], ["Ga", 0.5, 0.25, 0.174], ["In", 0.75, 0.0, 0.174], ["Ga", 0.5, 0.75, 0.174], ["In", 0.75, 0.5, 0.174], ["P", 0.1144, 0.125, 0.1305], ["P", 0.3856, 0.375, 0.1305], ["P", 0.1144, 0.625, 0.1305], ["P", 0.3856, 0.875, 0.1305], ["P", 0.6144, 0.125, 0.1305], ["P", 0.8856, 0.375, 0.1305], ["P", 0.6144, 0.625, 0.1305], ["P", 0.8856, 0.875, 0.1305], ["Ga", 0.0027, 0.9995, 0.0857], ["In", 0.2496, 0.2505, 0.0856], ["Ga", 0.9979, 0.5075, 0.0854], ["In", 0.2535, 0.746, 0.0858], ["Ga", 0.5036, 0.9975, 0.0909], ["In", 0.7534, 0.2475, 0.0853], ["Ga", 0.5011, 0.4953, 0.088], ["In", 0.7619, 0.7436, 0.0857], ["P", 0.1203, 0.3897, 0.0428], ["P", 0.3945, 0.1177, 0.0472], ["P", 0.1298, 0.8846, 0.0398], ["P", 0.3832, 0.6077, 0.0427], ["P", 0.6168, 0.3787, 0.0441], ["P", 0.8876, 0.1168, 0.038], ["P", 0.6184, 0.8757, 0.0489], ["P", 0.8957, 0.631, 0.0359], ["Ga", 0.9836, 0.2836, 0.0044], ["In", 0.3136, 0.9647, 0.0005], ["Ga", 0.0427, 0.7469, 0.9936], ["In", 0.2373, 0.5137, 0.9902], ["Ga", 0.5102, 0.2391, 0.0044], ["In", 0.7223, 0.006, 0.9984], ["Ga", 0.5121, 0.7358, 0.0106], ["In", 0.7322, 0.5129, 0.9966], ["O", 0.9924, 0.9838, 0.7347], ["Ho", 0.3569, 0.3123, 0.8097], ["Ho", 0.5496, 0.8354, 0.9242], ["O", 0.768, 0.2243, 0.8946], ["Ho", 0.6711, 0.3346, 0.5206], ["Ho", 0.2763, 0.6686, 0.9013], ["Ho", 0.8649, 0.4732, 0.5913], ["O", 0.6454, 0.0588, 0.6123], ["O", 0.9943, 0.1859, 0.7929], ["O", 0.4103, 0.3979, 0.7519], ["O", 0.8255, 0.6026, 0.9204], ["O", 0.5373, 0.2259, 0.7926], ["Ho", 0.3237, 0.289, 0.6922], ["O", 0.9538, 0.3175, 0.6306], ["O", 0.9765, 0.0802, 0.4852], ["O", 0.5504, 0.4926, 0.4906], ["Ho", 0.2833, 0.8172, 0.5425], ["O", 0.526, 0.8852, 0.8043], ["Ho", 0.3638, 0.5639, 0.7232], ["O", 0.9197, 0.0309, 0.6111], ["O", 0.0299, 0.0401, 0.888], ["Ho", 0.9264, 0.1765, 0.8567], ["Ho", 0.5763, 0.465, 0.6248], ["Ho", 0.2807, 0.842, 0.696], ["O", 0.2105, 0.4405, 0.5678], ["O", 0.3316, 0.6551, 0.8307], ["Ho", 0.5208, 0.0871, 0.5559], ["Ho", 0.9141, 0.6061, 0.858], ["Ho", 0.4727, 0.0588, 0.7679], ["Mg", 0.5555, 0.3127, 0.74], ["O", 0.3223, 0.102, 0.8179], ["O", 0.3542, 0.859, 0.476], ["O", 0.1848, 0.5353, 0.7501], ["O", 0.2556, 0.4743, 0.927], ["O", 0.105, 0.6546, 0.8669], ["O", 0.853, 0.9088, 0.5389], ["Ho", 0.6452, 0.293, 0.8416], ["O", 0.29, 0.6323, 0.5091], ["O", 0.1854, 0.6912, 0.5891], ["O", 0.2568, 0.0545, 0.9473], ["O", 0.9322, 0.5769, 0.6447], ["O", 0.2778, 0.8636, 0.8788], ["Ho", 0.0762, 0.8577, 0.8659], ["Ho", 0.3325, 0.8356, 0.8038], ["O", 0.1915, 0.4148, 0.8254], ["O", 0.1933, 0.3024, 0.4928], ["O", 0.9857, 0.3598, 0.8794], ["O", 0.4652, 0.6152, 0.9058], ["O", 0.626, 0.6774, 0.9747], ["Ho", 0.7889, 0.5287, 0.767], ["O", 0.4619, 0.5902, 0.5866], ["O", 0.166, 0.6713, 0.968], ["Ho", 0.8194, 0.1915, 0.5989], ["Ho", 0.1491, 0.0634, 0.7716], ["Ho", 0.7551, 0.0352, 0.4914], ["O", 0.7684, 0.4618, 0.8369], ["Mg", 0.8398, 0.7877, 0.9246], ["Mg", 0.3104, 0.0253, 0.6274], ["O", 0.3587, 0.9776, 0.5715], ["Mg", 0.0174, 0.6951, 0.6074], ["Ho", 0.93, 0.7464, 0.5063], ["Ho", 0.5237, 0.7606, 0.6357], ["O", 0.2125, 0.2418, 0.75], ["Ho", 0.3647, 0.0795, 0.8825], ["O", 0.6884, 0.5, 0.5647], ["Ho", 0.2943, 0.5544, 0.6192], ["O", 0.2713, 0.1924, 0.638], ["O", 0.5466, 0.9902, 0.8884], ["O", 0.4905, 0.2802, 0.5442], ["O", 0.767, 0.095, 0.8246], ["Ho", 0.5993, 0.6417, 0.5349], ["O", 0.6429, 0.7384, 0.8758], ["O", 0.4209, 0.8357, 0.9757], ["O", 0.7949, 0.1391, 0.6946], ["O", 0.1827, 0.4433, 0.6629], ["O", 0.967, 0.6142, 0.556], ["O", 0.7119, 0.1401, 0.5447], ["O", 0.7224, 0.3411, 0.6306], ["Ho", 0.8295, 0.3237, 0.6872], ["O", 0.4245, 0.4387, 0.6652], ["O", 0.8681, 0.3745, 0.9817], ["O", 0.6297, 0.637, 0.7789], ["O", 0.3934, 0.3074, 0.9732], ["O", 0.7259, 0.9156, 0.9422], ["O", 0.9488, 0.4258, 0.7293], ["O", 0.864, 0.887, 0.4538], ["Ho", 0.5233, 0.6149, 0.8344], ["O", 0.102, 0.8455, 0.5258], ["Ho", 0.6582, 0.7992, 0.7422], ["O", 0.3034, 0.9703, 0.7478], ["O", 0.9708, 0.6104, 0.7936], ["O", 0.1736, 0.9448, 0.6495], ["Ho", 0.448, 0.3967, 0.9139], ["O", 0.9016, 0.8033, 0.6316], ["O", 0.068, 0.6152, 0.472], ["O", 0.2794, 0.2578, 0.892], ["O", 0.7441, 0.695, 0.4919], ["O", 0.6755, 0.8501, 0.6702], ["O", 0.483, 0.1791, 0.7088], ["O", 0.3551, 0.6827, 0.6658], ["Ho", 0.0055, 0.2689, 0.5041], ["Mg", 0.1574, 0.3823, 0.8835], ["Ho", 0.0623, 0.0312, 0.9517], ["O", 0.0609, 0.1846, 0.5612], ["O", 0.8608, 0.3282, 0.5472], ["Ho", 0.0569, 0.5581, 0.6968], ["O", 0.433, 0.9331, 0.6615], ["O", 0.5174, 0.2248, 0.8881], ["O", 0.079, 0.2182, 0.9645], ["O", 0.4906, 0.426, 0.8449], ["Ho", 0.1346, 0.2979, 0.6091], ["O", 0.3768, 0.7384, 0.7479], ["O", 0.801, 0.8742, 0.7815], ["Ho", 0.8229, 0.0648, 0.7582], ["O", 0.6385, 0.9981, 0.7407], ["O", 0.9878, 0.8447, 0.9515], ["O", 0.6478, 0.615, 0.6534], ["Mg", 0.1745, 0.5865, 0.8109], ["Mg", 0.2493, 0.2336, 0.9513], ["Mg", 0.6339, 0.1252, 0.9156], ["O", 0.8867, 0.8017, 0.8653], ["Ho", 0.7616, 0.9017, 0.599], ["Ho", 0.9982, 0.9393, 0.6667], ["Ho", 0.8284, 0.394, 0.9178], ["Ho", 0.9729, 0.789, 0.7605], ["Mg", 0.6442, 0.6033, 0.9189], ["O", 0.7054, 0.384, 0.7347], ["O", 0.6108, 0.7979, 0.5768], ["O", 0.641, 0.4404, 0.9377], ["Mg", 0.1383, 0.5854, 0.5376], ["O", 0.0831, 0.7594, 0.704], ["O", 0.3766, 0.3895, 0.4517], ["O", 0.7263, 0.2162, 0.4716], ["Mg", 0.801, 0.6912, 0.6653], ["O", 0.5596, 0.0055, 0.4936], ["O", 0.6086, 0.1368, 0.9753], ["O", 0.9122, 0.3936, 0.4581], ["Ho", 0.6023, 0.0453, 0.6764], ["Ho", 0.0793, 0.3599, 0.7733], ["Ho", 0.6998, 0.9062, 0.8393], ["O", 0.8255, 0.6899, 0.7254], ["Ho", 0.0204, 0.0026, 0.5511], ["Ho", 0.3534, 0.408, 0.518], ["O", 0.1228, 0.8747, 0.8023]]}, "structure_after_r2scan": {"lattice_angstrom": [[11.355, 0.0, 0.0], [0.0, 11.355, 0.0], [0.0, 0.0, 32.621]], "sites_fractional": [["Ga", 0.9762, 0.9864, 0.4368], ["In", 0.2514, 0.2687, 0.4367], ["Ga", 0.9959, 0.508, 0.4349], ["In", 0.2406, 0.7128, 0.4512], ["Ga", 0.4553, 0.9563, 0.4518], ["In", 0.7909, 0.2875, 0.4231], ["Ga", 0.494, 0.4765, 0.4375], ["In", 0.7402, 0.7501, 0.4323], ["P", 0.1121, 0.3801, 0.3905], ["P", 0.3806, 0.1157, 0.4015], ["P", 0.1163, 0.8614, 0.4008], ["P", 0.3872, 0.6247, 0.3975], ["P", 0.6141, 0.375, 0.3895], ["P", 0.8942, 0.1227, 0.3878], ["P", 0.5924, 0.8746, 0.3966], ["P", 0.8802, 0.6274, 0.3904], ["Ga", 0.0055, 0.2525, 0.3463], ["In", 0.2459, 0.9951, 0.3535], ["Ga", 0.0021, 0.7534, 0.35], ["In", 0.2552, 0.5036, 0.3496], ["Ga", 0.4956, 0.241, 0.3507], ["In", 0.7419, 0.9956, 0.3504], ["Ga", 0.4937, 0.7469, 0.3499], ["In", 0.7484, 0.5018, 0.3465], ["P", 0.1144, 0.125, 0.3046], ["P", 0.3856, 0.375, 0.3046], ["P", 0.1144, 0.625, 0.3046], ["P", 0.3856, 0.875, 0.3046], ["P", 0.6144, 0.125, 0.3046], ["P", 0.8856, 0.375, 0.3046], ["P", 0.6144, 0.625, 0.3046], ["P", 0.8856, 0.875, 0.3046], ["Ga", 0.0, 0.0, 0.2611], ["In", 0.25, 0.25, 0.2611], ["Ga", 0.0, 0.5, 0.2611], ["In", 0.25, 0.75, 0.2611], ["Ga", 0.5, 0.0, 0.2611], ["In", 0.75, 0.25, 0.2611], ["Ga", 0.5, 0.5, 0.2611], ["In", 0.75, 0.75, 0.2611], ["P", 0.1144, 0.375, 0.2175], ["P", 0.3856, 0.125, 0.2175], ["P", 0.1144, 0.875, 0.2175], ["P", 0.3856, 0.625, 0.2175], ["P", 0.6144, 0.375, 0.2175], ["P", 0.8856, 0.125, 0.2175], ["P", 0.6144, 0.875, 0.2175], ["P", 0.8856, 0.625, 0.2175], ["Ga", 0.0, 0.25, 0.174], ["In", 0.25, 0.0, 0.174], ["Ga", 0.0, 0.75, 0.174], ["In", 0.25, 0.5, 0.174], ["Ga", 0.5, 0.25, 0.174], ["In", 0.75, 0.0, 0.174], ["Ga", 0.5, 0.75, 0.174], ["In", 0.75, 0.5, 0.174], ["P", 0.1144, 0.125, 0.1305], ["P", 0.3856, 0.375, 0.1305], ["P", 0.1144, 0.625, 0.1305], ["P", 0.3856, 0.875, 0.1305], ["P", 0.6144, 0.125, 0.1305], ["P", 0.8856, 0.375, 0.1305], ["P", 0.6144, 0.625, 0.1305], ["P", 0.8856, 0.875, 0.1305], ["Ga", 0.9998, 0.0017, 0.0847], ["In", 0.2485, 0.251, 0.085], ["Ga", 0.0003, 0.5046, 0.0857], ["In", 0.2523, 0.7466, 0.0854], ["Ga", 0.5025, 0.9982, 0.0898], ["In", 0.7474, 0.2525, 0.0836], ["Ga", 0.5017, 0.494, 0.0858], ["In", 0.7583, 0.7474, 0.0863], ["P", 0.1133, 0.384, 0.0407], ["P", 0.396, 0.122, 0.0456], ["P", 0.1307, 0.8881, 0.0396], ["P", 0.3761, 0.6046, 0.0417], ["P", 0.6216, 0.3888, 0.0381], ["P", 0.8763, 0.1147, 0.0374], ["P", 0.6136, 0.8728, 0.0472], ["P", 0.9043, 0.6404, 0.0385], ["Ga", 0.9723, 0.2768, 0.0024], ["In", 0.3126, 0.9661, 0.9995], ["Ga", 0.042, 0.7522, 0.9934], ["In", 0.2287, 0.5117, 0.9882], ["Ga", 0.5071, 0.2448, 0.0005], ["In", 0.7104, 0.0053, 0.9948], ["Ga", 0.5061, 0.731, 0.0091], ["In", 0.7579, 0.5346, 0.9941], ["O", 0.9774, 0.9735, 0.7327], ["Ho", 0.3375, 0.3032, 0.8069], ["Ho", 0.535, 0.8259, 0.9216], ["O", 0.7465, 0.2142, 0.889], ["Ho", 0.6641, 0.3254, 0.5217], ["Ho", 0.2549, 0.6663, 0.8998], ["Ho", 0.8555, 0.4652, 0.5911], ["O", 0.6296, 0.0488, 0.6127], ["O", 0.9784, 0.1748, 0.7914], ["O", 0.3903, 0.3893, 0.7492], ["O", 0.8047, 0.5858, 0.9262], ["O", 0.5242, 0.2223, 0.7937], ["Ho", 0.3145, 0.278, 0.6922], ["O", 0.942, 0.3116, 0.6316], ["O", 0.9665, 0.077, 0.4872], ["O", 0.5534, 0.4824, 0.4908], ["Ho", 0.2694, 0.8149, 0.5425], ["O", 0.5069, 0.8698, 0.8026], ["Ho", 0.3336, 0.5507, 0.7196], ["O", 0.9046, 0.023, 0.612], ["O", 0.0143, 0.031, 0.8856], ["Ho", 0.9073, 0.1633, 0.8545], ["Ho", 0.5636, 0.4562, 0.6234], ["Ho", 0.2676, 0.8327, 0.6951], ["O", 0.1951, 0.4337, 0.568], ["O", 0.3098, 0.6518, 0.8302], ["Ho", 0.5125, 0.08, 0.5564], ["Ho", 0.8964, 0.5951, 0.8573], ["Ho", 0.4606, 0.051, 0.7691], ["Mg", 0.5413, 0.3072, 0.7409], ["O", 0.3043, 0.0961, 0.8158], ["O", 0.3434, 0.8611, 0.4762], ["O", 0.1614, 0.5222, 0.7494], ["O", 0.2334, 0.471, 0.9247], ["O", 0.0839, 0.6466, 0.8658], ["O", 0.8405, 0.9031, 0.5393], ["Ho", 0.6181, 0.3124, 0.8446], ["O", 0.28, 0.6364, 0.5093], ["O", 0.1767, 0.685, 0.5882], ["O", 0.2502, 0.05, 0.9458], ["O", 0.9173, 0.5689, 0.644], ["O", 0.2488, 0.8576, 0.8772], ["Ho", 0.0556, 0.8488, 0.8629], ["Ho", 0.3117, 0.828, 0.8017], ["O", 0.1718, 0.4038, 0.824], ["O", 0.1873, 0.2956, 0.4953], ["O", 0.962, 0.3517, 0.8775], ["O", 0.4424, 0.6168, 0.9046], ["O", 0.6153, 0.6648, 0.9727], ["Ho", 0.7716, 0.5243, 0.7663], ["O", 0.4412, 0.5409, 0.5764], ["O", 0.1594, 0.6719, 0.9666], ["Ho", 0.8105, 0.1866, 0.5997], ["Ho", 0.1345, 0.0548, 0.77], ["Ho", 0.7463, 0.0306, 0.4923], ["O", 0.7557, 0.4613, 0.833], ["Mg", 0.8255, 0.7797, 0.9262], ["Mg", 0.2977, 0.0185, 0.6277], ["O", 0.3529, 0.9694, 0.5724], ["Mg", 0.0069, 0.6867, 0.6075], ["Ho", 0.9197, 0.7419, 0.5074], ["Ho", 0.5136, 0.7649, 0.6377], ["O", 0.1949, 0.2333, 0.748], ["Ho", 0.3459, 0.0749, 0.8805], ["O", 0.6826, 0.4931, 0.5651], ["Ho", 0.2845, 0.5463, 0.6176], ["O", 0.2543, 0.1853, 0.6386], ["O", 0.5236, 0.9804, 0.8867], ["O", 0.4845, 0.2705, 0.5441], ["O", 0.7673, 0.0611, 0.8243], ["Ho", 0.5923, 0.6294, 0.5352], ["O", 0.6275, 0.7245, 0.874], ["O", 0.4162, 0.8336, 0.975], ["O", 0.7732, 0.1352, 0.6961], ["O", 0.1727, 0.4474, 0.6633], ["O", 0.9559, 0.608, 0.5557], ["O", 0.7043, 0.1316, 0.5457], ["O", 0.7107, 0.3341, 0.6297], ["Ho", 0.8111, 0.3173, 0.6876], ["O", 0.41, 0.4276, 0.6627], ["O", 0.8587, 0.3706, 0.9786], ["O", 0.614, 0.6334, 0.7786], ["O", 0.3841, 0.3085, 0.9704], ["O", 0.7081, 0.9045, 0.9406], ["O", 0.9305, 0.4174, 0.7292], ["O", 0.8575, 0.8847, 0.4546], ["Ho", 0.5002, 0.6154, 0.8328], ["O", 0.089, 0.8444, 0.5266], ["Ho", 0.6468, 0.7903, 0.7413], ["O", 0.2904, 0.9613, 0.7469], ["O", 0.9507, 0.608, 0.7938], ["O", 0.1604, 0.9335, 0.6481], ["Ho", 0.4177, 0.39, 0.9083], ["O", 0.8871, 0.7951, 0.6299], ["O", 0.0578, 0.6153, 0.4726], ["O", 0.2584, 0.2518, 0.8913], ["O", 0.7346, 0.6917, 0.4924], ["O", 0.6627, 0.8459, 0.6705], ["O", 0.4691, 0.1699, 0.7099], ["O", 0.3486, 0.6775, 0.6629], ["Ho", 0.0013, 0.2626, 0.5057], ["Mg", 0.1343, 0.3731, 0.8824], ["Ho", 0.0588, 0.0229, 0.9479], ["O", 0.0482, 0.1787, 0.5632], ["O", 0.8522, 0.3191, 0.5476], ["Ho", 0.0371, 0.5481, 0.6963], ["O", 0.42, 0.9282, 0.6635], ["O", 0.4879, 0.2163, 0.8841], ["O", 0.0662, 0.2078, 0.9629], ["O", 0.4582, 0.4271, 0.8403], ["Ho", 0.1218, 0.2931, 0.6098], ["O", 0.3407, 0.7223, 0.7469], ["O", 0.7891, 0.8591, 0.7793], ["Ho", 0.8107, 0.0505, 0.7582], ["O", 0.6249, 0.9882, 0.7417], ["O", 0.975, 0.8417, 0.9514], ["O", 0.6286, 0.6112, 0.6504], ["Mg", 0.1565, 0.5765, 0.8101], ["Mg", 0.2377, 0.2289, 0.9511], ["Mg", 0.6108, 0.1193, 0.9105], ["O", 0.8665, 0.7868, 0.8661], ["Ho", 0.7482, 0.896, 0.5988], ["Ho", 0.9862, 0.9261, 0.6658], ["Ho", 0.8068, 0.3785, 0.9155], ["Ho", 0.9589, 0.7784, 0.7583], ["Mg", 0.6209, 0.5888, 0.9165], ["O", 0.6861, 0.3857, 0.7318], ["O", 0.5975, 0.7833, 0.5781], ["O", 0.6141, 0.4191, 0.9102], ["Mg", 0.1281, 0.5806, 0.5369], ["O", 0.067, 0.7486, 0.7015], ["O", 0.3659, 0.397, 0.4557], ["O", 0.7173, 0.2102, 0.4721], ["Mg", 0.7858, 0.6817, 0.6637], ["O", 0.553, 0.0012, 0.4943], ["O", 0.6014, 0.139, 0.971], ["O", 0.9106, 0.3869, 0.4591], ["Ho", 0.5911, 0.0404, 0.6779], ["Ho", 0.0616, 0.3487, 0.7721], ["Ho", 0.6905, 0.886, 0.8372], ["O", 0.8107, 0.6806, 0.7236], ["Ho", 0.0048, 0.9975, 0.5523], ["Ho", 0.3533, 0.4086, 0.5232], ["O", 0.1034, 0.8675, 0.8]]}, "definitions": "The barrier for holes is the channel's valence edge less the insulator's, and that for electrons is the insulator's conduction edge less the channel's. By our own rule, the glass's valence edge passes over one filled level for every 20 anions, which in oxides usually puts it 0.2 to 0.7 eV under the highest, and with nitrogen can put it further. Its conduction edge passes over up to as many empty levels that are spread over fewer than ten atoms.", "run_times": ["r²SCAN and HSE06 on the channel's crystal in our DFT code (8 atoms): 85 s on 16 vCPUs (Intel Xeon).", "melt, quench and vibrations of the glass with PET-MAD, 6 runs (96 atoms): 2,097 to 2,269 s each on 4 vCPUs (AMD EPYC).", "r²SCAN relaxation of the glass in our DFT code, 6 runs (96 atoms): 159 to 486 s each on 16 vCPUs (AMD EPYC, Intel Xeon).", "levels of the glass in our DFT code, once with HSE06 and twice with dielectric-dependent PBE0, 6 runs (96 atoms): 196 to 434 s each on 16 vCPUs (AMD EPYC, Intel Xeon).", "melt and quench of the insulator on the channel with PET-MAD, 10 runs (232 atoms): 921 to 1,256 s each on 16 vCPUs (AMD EPYC).", "r²SCAN relaxation of the stack in our DFT code, 10 runs (232 atoms): 219 to 548 s each on 16 vCPUs (AMD EPYC, Intel Xeon)."]}